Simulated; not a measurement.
{"formula": "RbICl6", "space_group": "C2/c", "property": "relaxed structure and formation energy", "method": {"name": "r²SCAN+rVV10", "program": "dft"}, "notes": ["A learned potential took the relaxation's first steps, and DFT finished it. No distortion of lower symmetry was looked for, except any that an order of spins or orbitals brings, so the crystal may be unstable against one.", "The values with spin–orbit coupling rest on a further run, with no atom moved. All the others leave it out.", "The hull is built from a list of measured and predicted phases of these elements, in the same method. Most of those were relaxed by a learned potential and then loosely by DFT, which in a few left the potential's cell as it was.", "A label such as Cl1 counts that element's sites, in the structure's order.", "The formation energy is relative to bcc Rb, solid I₂ and Cl₂ molecules.", "The gap of a halide in r²SCAN+rVV10 is typically 25 to 35% too narrow, by our tests.", "With spin–orbit coupling a gap in r²SCAN+rVV10 is usually too narrow, so it needn't be nearer the real one than the gap without."], "caution": "Some of these results are doubtful; see the notes after them.", "structure": {"cell": {"a": 12.099, "b": 6.262, "c": 12.121, "beta": 100.91}, "sites": [["Rb", "4e", 0, 0.0928, 0.25], ["I", "4c", 0.25, 0.25, 0], ["Cl", "8f", 0.0717, 0.3985, 0.8877], ["Cl", "8f", 0.1433, 0.075, 0.5348], ["Cl", "8f", 0.2096, 0.4169, 0.175]], "relaxed_in": "r²SCAN+rVV10", "before_relaxation": {"source": "a guess, made by putting other elements into another crystal's structure, and relaxing or resizing it with learned potentials", "space_group": "C2/c", "cell": {"a": 12.279, "b": 6.548, "c": 12.375, "beta": 101.57}, "sites": [["Rb", "4e", 0, 0.0969, 0.25], ["I", "4c", 0.25, 0.25, 0], ["Cl", "8f", 0.0733, 0.3865, 0.8865], ["Cl", "8f", 0.1473, 0.064, 0.535], ["Cl", "8f", 0.2076, 0.4132, 0.1694]]}}, "values": {"formation_energy_eV_per_atom": -0.857, "energy_above_hull_meV_per_atom": 0, "cohesive_energy_eV_per_atom": 2.13, "band_gap_eV": 2.38, "gap_is_direct": false, "least_direct_gap_eV": 2.55, "density_g_per_cm3": 3.13, "volume_Å3_per_atom": 28.18, "magnetic_order": "none", "formation_energy_with_spin_orbit_eV_per_atom": -0.85, "band_gap_with_spin_orbit_eV": 2.1, "least_direct_gap_with_spin_orbit_eV": 2.24, "dimensions_of_bonding": 3, "is_polar": false, "nearest_neighbours_Å": {"I–Cl": 2.49, "Rb–Cl": 3.5}, "neighbours": {"Rb": "12 Cl at 3.50 to 3.63 Å [RbCl₁₂ anticuboctahedron]", "I": "6 Cl (4 at 2.49 and 2 at 2.50 Å) [ICl₆ octahedron]", "Cl1": "1 I at 2.50 Å and 2 Rb at 3.53 and 3.62 Å", "Cl2": "1 I at 2.49 Å and 2 Rb at 3.55 and 3.56 Å", "Cl3": "1 I at 2.49 Å and 2 Rb at 3.50 and 3.63 Å"}, "lowest_mixture_of_other_formulas": [{"formula": "RbICl4", "space_group": "C2/c", "share_of_atoms": 0.75, "formation_energy_eV_per_atom": -1.069, "structure_is_from": "Alexandria"}, {"formula": "Cl2", "space_group": "Cmce", "share_of_atoms": 0.25, "formation_energy_eV_per_atom": -0.207, "structure_is_from": "the Materials Project"}], "energy_above_that_mixture_meV_per_atom": -4}, "notes_on_the_results": {"notes": ["Learned potentials relaxed some other structures of this formula and put them higher, and DFT didn't calculate them, so one may still be lower.", "No moments survive from a start with parallel spins.", "The band gap is indirect, from the zone-boundary point k = (1, 0, 0) to Γ. The least direct gap lies at the zone-boundary point k = (1, 0, 0). Here k is in the reciprocal axes of the conventional cell."], "on_the_method": {"known_error": "On compounds with a large volume per atom in our tests, it missed measured formation enthalpies by 0.06 eV per atom and volumes by 1.7% on average. Its competing phases and elements may have used any of our builds. Put on one zero, their energies agreed within 0.13 meV per atom in nine of ten, but about one magnetic run in fifty ended in another state."}}, "run_times": {"relaxation_and_ground_state": ["The learned potential PET-MAD, first guess at the structure, which DFT may not use (16 atoms): 15 s on 4 vCPUs (AMD EPYC).", "r²SCAN+rVV10 single point, 2 runs (16 atoms): 7 s (24 k-points, spin-polarised) and 8 s (80 k-points) on 16 vCPUs (Intel Xeon).", "r²SCAN+rVV10 single point (16 atoms, 16 k-points): 20 s on 4 vCPUs (Intel Xeon).", "r²SCAN+rVV10 relaxation (16 atoms, 24 k-points, 6 steps): 12 s on 16 vCPUs (Intel Xeon).", "r²SCAN+rVV10 single point with band energies, 2 runs (16 atoms, 24 k-points): 10 s (bands at 18 k-points) and 19 s (bands at 64 k-points) on 16 vCPUs (Intel Xeon).", "r²SCAN+rVV10+SOC single point with band energies, 2 runs (16 atoms, 16 k-points): 11 s (with a search for the band edges over many further k-points) and 23 s (bands at 11 k-points) on 16 vCPUs (Intel Xeon).", "Together these used 26 vCPU-minutes."]}}